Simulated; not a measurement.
{"formula": "Fe4RhAu", "space_group": "F-43m", "property": "magnetic moments under pressure", "method": {"name": "r²SCAN, from cells of slightly less and more volume with the shape and atoms relaxed, at 0 K", "program": "dft", "known_error": "In our tests of r²SCAN on three strongly magnetic metals, the net moment's fall with pressure was within 12% of the measured one in two of them, but three times too small in YFe₂, and in 29 crystals whose d ln m/d ln V was 1 or more, another meta-GGA found no magnetic order in half, and typically differed by a factor of two in the rest."}, "notes": ["The values leave out spin–orbit coupling.", "The remaining notes are on the crystal's structure and ground state.", "r²SCAN puts the magnetic metals Cr, Fe and Co too low in energy beside many of their compounds, so one that has been made can seem unstable, most of all where that element is among its competing phases.", "The magnetic orders were compared without spin–orbit coupling, which is strong on Rh, and can change which is lowest.", "r²SCAN can give a metal moments that are too large, or that the real one lacks, and can choose the wrong order."], "structure": {"cell": {"a": 6.807}, "sites": [["Fe", "16e", 0.6259, 0.6259, 0.6259], ["Rh", "4a", 0, 0, 0], ["Au", "4c", 0.25, 0.25, 0.25]], "relaxed_in": "r²SCAN", "starting_structure": "a calculated one from the Alexandria database"}, "values": {"log_moment_slope_with_log_volume": 0.49, "hydrostatic_bulk_modulus_GPa": 183}, "ground_state": {"method": "r²SCAN", "program": "dft", "energy_above_hull_meV_per_atom": 136, "magnetic_order": "ferromagnetic"}, "notes_on_the_results": {"notes": ["With 2% less and more volume (steps of 0.02 in ln V), and the shape and atoms relaxed, in the same magnetic order, the pressure changes by +3.81 and −3.51 GPa, which is a bulk modulus of 183 GPa.", "The integral of the spin density's size, which is 2.22 μB per atom, changes by −1.03% when squeezed and by +0.91% when stretched, so d ln m/d ln V is 0.49. The net moment changes by −0.094 and +0.072 μB per formula unit."]}, "run_times": {"this_property": ["r²SCAN relaxation in a fixed cell, 3 runs (6 atoms, 10×10×10 k-mesh, spin-polarised, 3 steps): 14 s each on 16 vCPUs (Intel Xeon), summing to 42 s."]}}